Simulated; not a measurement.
{"formula": "Rb2CaH4", "space_group": "I4/mmm", "property": "Seebeck coefficient against doping and temperature", "of": {"carriers": "holes"}, "method": {"name": "Boltzmann equation at a constant relaxation time, on HSE06's bands with spin–orbit coupling, as our own script fitted them to its levels and r²SCAN's", "program": "The DFT code and BoltzTraP2 26.3.1", "known_error": "In our only tests with gaps over 1 eV in r²SCAN, on three oxides and TiCoSb, whose gaps reach 2.2 eV, it fell short of all 14 measured coefficients, typically by a third."}, "notes": ["BoltzTraP2 interpolated the bands from 178 k-points that symmetry leaves distinct, and misses further points near the edges by about 1 meV.", "Each mass is that of one parabolic band with as many holes and the same conductivity or Seebeck coefficient.", "The values without an axis are for grains of all orientations side by side.", "While one sign of carrier conducts, the coefficient depends on how the relaxation time changes with energy, and not on its length. The second set of values has scattering in proportion to the density of states, which in doped crystals missed measurements by more, nearly always falling short, and sometimes had the wrong sign.", "Doping only moves the Fermi level in the static crystal's bands, which is crude at 10²¹ per cm³. Phonon drag and polarons are left out, and whether the crystal can be so doped or so heated isn't calculated.", "The remaining notes are on the crystal's structure and ground state.", "The gap in r²SCAN is typically 20 to 30% too narrow, by our tests."], "caution": "Some of these results are doubtful; see the notes after them.", "values": {"net_doping_per_cm3": [1e+18, 1e+19, 1e+20, 1e+21], "seebeck_coefficient_microvolt_per_K": {"300 K": [713, 515, 317, 124], "600 K": [775, 576, 378, 182], "900 K": [812, 614, 415, 218]}, "seebeck_coefficient_with_scattering_by_density_of_states_microvolt_per_K": {"300 K": [690, 491, 293, 99], "600 K": [746, 547, 349, 151], "900 K": [784, 586, 388, 190]}, "seebeck_coefficient_by_axis_microvolt_per_K": {"a": {"300 K": [709, 511, 312, 119], "600 K": [769, 571, 372, 176], "900 K": [808, 610, 412, 215]}, "c": {"300 K": [731, 533, 335, 146], "600 K": [795, 596, 398, 200], "900 K": [824, 626, 427, 228]}}, "conductivity_over_relaxation_time_1e18_per_ohm_m_s": {"300 K": [0.013, 0.13, 1.3, 12], "600 K": [0.01, 0.1, 1.0, 9.4], "900 K": [0.0079, 0.079, 0.78, 7.3]}, "conductivity_over_relaxation_time_by_axis_1e18_per_ohm_m_s": {"a": {"300 K": [0.016, 0.16, 1.6, 14], "600 K": [0.012, 0.12, 1.2, 11], "900 K": [0.0091, 0.091, 0.9, 8.3]}, "c": {"300 K": [0.0073, 0.073, 0.73, 7.3], "600 K": [0.0067, 0.067, 0.67, 6.5], "900 K": [0.0056, 0.056, 0.55, 5.3]}}, "fermi_level_below_the_valence_band_top_eV": {"300 K": [-0.16, -0.1, -0.04, 0.04], "600 K": [-0.37, -0.25, -0.13, 0.0], "900 K": [-0.6, -0.42, -0.24, -0.05]}, "conductivity_mass_in_electron_masses": {"300 K": [2.1, 2.1, 2.1, 2.3], "600 K": [2.7, 2.7, 2.8, 3.0], "900 K": [3.6, 3.6, 3.6, 3.9]}, "seebeck_mass_in_electron_masses": {"300 K": [5.5, 5.5, 5.4, 4.7], "600 K": [4.4, 4.4, 4.4, 4.1], "900 K": [3.9, 3.9, 3.9, 3.7]}, "highest_power_factor_over_relaxation_time_1e10_W_per_m_K2_s": {"300 K": 21, "600 K": 31, "900 K": 35}, "doping_at_that_power_factor_per_cm3": {"300 K": 5e+20, "600 K": 1e+21, "900 K": 1e+21}, "seebeck_coefficient_at_that_power_factor_microvolt_per_K": {"300 K": 174, "600 K": 185, "900 K": 218}, "gap_of_these_bands_eV": 4.42}, "structure": {"cell": {"a": 4.481, "c": 14.778}, "sites": [["Rb", "4e", 0, 0, 0.3524], ["Ca", "2a", 0, 0, 0], ["H", "4c", 0, 0.5, 0], ["H", "4e", 0, 0, 0.1558]], "relaxed_in": "r²SCAN", "starting_structure": "a measured one, of the deuterated compound, from the Crystallography Open Database"}, "ground_state": {"method": "r²SCAN", "program": "dft", "energy_above_hull_meV_per_atom": 4, "magnetic_order": "none"}, "notes_on_the_results": {"notes": ["The bands are r²SCAN's, corrected by a fit to HSE06's own levels at 59 k-points. Near the edges the fit misses a point that is left out of it by about 1 meV, on average.", "The bands have a gap of 4.42 eV, against a gap of 3.78 eV in r²SCAN with spin–orbit coupling.", "Within 0.3 eV of their top, the valence bands have maxima at the zone-boundary point k = (0.5, 0, 0.5) (2 valleys) and at a point near k = (0.44, 0, 0.01) (4 valleys, 0.19 eV lower). Here k is in the reciprocal axes of the conventional cell. Valleys with a barrier of under 15 meV between them count as one.", "The highest power factor is sought among the dopings of 10¹⁷ to 10²¹ per cm³ that give the coefficient the carriers' own sign, and leave the Fermi level within 0.5 eV of the gap. At 900 K it is still rising at one of those limits."]}, "run_times": {"this_property": ["r²SCAN+SOC single point with band energies, 3 runs (7 atoms, 75 k-points): from 6 s (bands at 30 k-points) to 8 s (bands at 102 k-points) on 16 vCPUs (AMD EPYC), summing to 21 s.", "r²SCAN+SOC single point with band energies, 2 runs (7 atoms, 75 k-points): 12 s (bands at 12 k-points) and 14 s (bands at 3 k-points) on 4 vCPUs (Intel Xeon).", "Gaussian-process model of a hybrid's correction to the bands, 3 runs: 1 s each on 4 vCPUs (AMD EPYC), summing to 3 s.", "HSE06+SOC single point with band energies, 2 runs (7 atoms, 75 k-points, light settings): 20 s (bands at 20 k-points) and 26 s (bands at 27 k-points) on 16 vCPUs (AMD EPYC).", "BoltzTraP2, band interpolation and Boltzmann transport (7 atoms, 6 bands, 178 irreducible k-points): 5 s on 4 vCPUs (AMD EPYC).", "BoltzTraP2, band interpolation and search for valleys (7 atoms, 6 bands, 178 irreducible k-points): 3 s on 4 vCPUs (AMD EPYC).", "Together these used 20 vCPU-minutes."]}}